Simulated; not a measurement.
{"formula": "ZrTeS", "space_group": "P6_3mc", "property": "electric field gradients and quadrupole couplings", "method": {"name": "r²SCAN+rVV10", "program": "dft", "known_error": "In our tests on 74 crystals, 83 quadrupole couplings of various elements lay typically 10% from the measured ones, and within 25% four times in five, though small ones can be far off."}, "notes": ["The gradients are for atoms at rest. Vzz is the tensor's principal value of largest size. A coupling is the size of eQVzz/h, for the isotope's tabulated quadrupole moment Q (Stone, IAEA, INDC(NDS)-0833, 2021).", "Spin–orbit coupling is left out, which can move the gradients at and beside Te. In our tests it moved some heavy elements' by next to nothing, and Bi's in Bi₂Se₃ by over half."], "caution": "Some of these results are doubtful; see the notes after them.", "values": {"sites": {"Zr": {"Vzz_1e21_V_per_m2": -0.56, "asymmetry": 0.01, "isotope": "91Zr", "quadrupole_coupling_size_MHz": 2.4, "highest_NQR_line_MHz": 0.721}, "Te": {"Vzz_1e21_V_per_m2": -9.45, "asymmetry": 0.0}, "S": {"Vzz_1e21_V_per_m2": 0.65, "asymmetry": 0.01, "Vzz_axis": "along c", "isotope": "33S", "quadrupole_coupling_size_MHz": 1.09, "highest_NQR_line_MHz": 0.544}}}, "structure": {"cell": {"a": 3.833, "c": 12.849}, "sites": [["Zr", "2b", "1/3", "2/3", 0], ["Te", "2a", 0, 0, 0.1478], ["S", "2b", "1/3", "2/3", 0.4]], "relaxed_in": "r²SCAN+rVV10", "starting_structure": "a calculated one from the Open Quantum Materials Database"}, "ground_state": {"method": "r²SCAN+rVV10", "program": "dft", "energy_above_hull_meV_per_atom": 10, "magnetic_order": "none"}, "notes_on_the_results": {"notes": ["By Löwdin's projections, S's p orbital along the axis of Vzz holds 1.55 electrons, and the two across it 1.56 each on average. These counts move charge from anions to cations, so they compare only between sites with like neighbours, and to about 0.03 electron. In our tests an imbalance of under 0.2 electron followed the gradient poorly.", "At Zr and Te, a coarser mesh of k-points may change the gradient by up to a quarter, or by 0.04 × 10²¹ V/m² where it is small.", "The remaining notes are on the crystal's structure and ground state.", "The crystal's relaxation began in space group Cmc2_1 with 6 atoms in the primitive cell, and ended within 0.03 Å of the higher symmetry of space group P6_3mc.", "The ground state's bands, in r²SCAN+rVV10, touch or overlap only slightly, and that functional can close a real gap.", "Spin–orbit coupling takes the ground state's density of states at the Fermi level from 0.04 to 0.14 per eV per atom."]}, "run_times": {"this_property": ["r²SCAN+rVV10 single point with electric field gradients, 2 runs (6 atoms): 16 s (1,200 k-points) and 18 s (2,560 k-points) on 16 vCPUs (AMD EPYC).", "r²SCAN+rVV10 single point (6 atoms, 540 k-points): 32 s on 4 vCPUs (AMD EPYC).", "Together these used 11 vCPU-minutes."]}}